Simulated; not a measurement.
{"formula": "Sc5In", "space_group": "Amm2", "property": "relaxed structure and formation energy", "method": {"name": "r²SCAN", "program": "dft", "known_error": "On alloys and other crystals with few anions or none in our tests, it missed measured formation enthalpies by 0.05 eV per atom and volumes by 1.5% on average. Its competing phases and elements may have used any of our builds. Put on one zero, their energies agreed within 0.13 meV per atom in nine of ten, but about one magnetic run in fifty ended in another state."}, "notes": ["A learned potential took the relaxation's first steps, and DFT finished it. No distortion of lower symmetry was looked for, except any that an order of spins or orbitals brings, so the crystal may be unstable against one.", "The hull is built from a list of measured and predicted phases of these elements, in the same method. Most of those were relaxed by a learned potential and then loosely by DFT, which in a few left the potential's cell as it was.", "In our tests the cohesive energies of 22 transition metals missed by 0.4 eV per atom on average, and a compound carries its elements' errors in proportion.", "The states at the Fermi level are averaged over about 0.1 eV.", "A label such as Sc1 counts that element's sites, in the structure's order.", "The formation energy is relative to hcp Sc (ferromagnetic in r²SCAN, unlike the real metal; the moments lower that metal by about 40 meV per Sc atom) and tetragonal In."], "caution": "Some of these results are doubtful; see the notes after them.", "values": {"formation_energy_eV_per_atom": -0.165, "energy_above_hull_meV_per_atom": 90, "cohesive_energy_eV_per_atom": 3.92, "band_gap_eV": 0.0, "states_at_fermi_level_per_eV_per_atom": 0.94, "unenhanced_sommerfeld_coefficient_mJ_per_K2_per_mol_of_atoms": 2.21, "density_g_per_cm3": 3.9, "volume_Å3_per_atom": 24.08, "magnetic_order": "antiferromagnetic", "kind_of_order_is_decided_in_this_method": false, "net_moment_μB_per_formula_unit": 0.0, "dimensions_of_bonding": 3, "is_polar": true, "nearest_neighbours_Å": {"Sc–In": 3.16, "Sc–Sc": 3.17}, "neighbours": {"Sc1": "4 In at 3.16 Å and 8 Sc at 3.17 to 3.44 Å [anticuboctahedron]", "Sc2": "12 Sc at 3.17 to 3.44 Å [anticuboctahedron]", "Sc3": "10 Sc (6 at 3.17, 2 at 3.20 and 2 at 3.36 Å) and 2 In at 3.18 Å [anticuboctahedron]", "Sc4": "10 Sc (6 at 3.17, 2 at 3.28 and 2 at 3.36 Å) and 2 In at 3.21 Å [anticuboctahedron]", "Sc5": "10 Sc at 3.19 to 3.36 Å and 2 In at 3.33 Å [anticuboctahedron]", "In": "10 Sc at 3.16 to 3.33 Å and 2 In at 3.36 Å [anticuboctahedron]"}, "lowest_mixture_of_other_formulas": [{"formula": "Sc3In", "space_group": "P6_3/mmc", "share_of_atoms": 0.667, "formation_energy_eV_per_atom": -0.382, "structure_is_from": "the Materials Project"}, {"formula": "Sc", "share_of_atoms": 0.333}], "energy_above_that_mixture_meV_per_atom": 90}, "structure": {"cell": {"a": 5.108, "b": 3.359, "c": 16.843}, "sites": [["Sc", "2a", 0, 0, 0], ["Sc", "2a", 0, 0, 0.3214], ["Sc", "2a", 0, 0, 0.6597], ["Sc", "2b", 0.5, 0, 0.2095], ["Sc", "2b", 0.5, 0, 0.8766], ["In", "2b", 0.5, 0, 0.547]], "relaxed_in": "r²SCAN", "before_relaxation": {"source": "a calculated one from the Alexandria database", "space_group": "Amm2", "cell": {"a": 5.078, "b": 3.334, "c": 16.904}, "sites": [["Sc", "2a", 0, 0, 0], ["Sc", "2a", 0, 0, 0.3247], ["Sc", "2a", 0, 0, 0.6616], ["Sc", "2b", 0.5, 0, 0.2135], ["Sc", "2b", 0.5, 0, 0.8784], ["In", "2b", 0.5, 0, 0.5505]]}}, "notes_on_the_results": {"notes": ["Another structure of this formula, one from Alexandria in space group Cmmm, lies 40 meV per atom below the crystal. That structure has a formation energy of −0.204 eV per atom and 23.8 Å³ per atom, and is listed with 6 atoms in its primitive cell. On its own mesh of k-points, that structure's gap is zero in r²SCAN.", "The magnetic order is undecided, since the lowest states are too close to rank with confidence. DFT often gives a metal weak moments that the real one lacks, so this one's may not be real."]}, "run_times": {"relaxation_and_ground_state": ["The learned potential PET-MAD, first guess at the structure, which DFT may not use (6 atoms): 10 s on 4 vCPUs (AMD EPYC).", "r²SCAN single point, 7 runs (6 atoms): from 14 s (288 k-points, light settings) to 90 s (630 k-points, spin-polarised) on 4 vCPUs (Intel Xeon), summing to 4.7 min.", "r²SCAN single point, 12 runs (spin-polarised): from 17 s to 79 s (both of those: 12 atoms, 144 k-points, light settings) on 16 vCPUs, summing to 7.8 min.", "r²SCAN relaxation (6 atoms, 288 k-points, spin-polarised, 5 steps): 34 s on 16 vCPUs (Intel Xeon).", "r²SCAN single point, 4 runs (12 atoms, 144 k-points, spin-polarised, light settings): 1.8 to 7.7 min each on 16 vCPUs (Intel Xeon), summing to 19 min.", "r²SCAN single point with band energies (12 atoms, 432 k-points, bands at 174 k-points, spin-polarised): 98 s on 16 vCPUs (Intel Xeon).", "Together these used 7.9 vCPU-hours."]}}